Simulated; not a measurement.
{"formula": "Ba3YFe2O9", "space_group": "P3m1", "property": "lattice thermal conductivity", "of": {"temperature_K": 600}, "method": {"name": "the phonons' Boltzmann equation with three-phonon, four-phonon and isotope scattering but none by spins, and wave-like tunnelling between branches, on forces from r²SCAN+U", "program": "The DFT code, phono3py 4.13 and FourPhonon 1.3, with our own scripts for the force constants", "known_error": "Our test against measurement left out runs that failed such a check."}, "notes": ["The crystal is taken as perfectly ordered, and any mixing of its elements on one kind of site, as in a solid solution, would usually lower the conductivity, and greatly if their masses differ widely.", "The forces are those of the ferrimagnetic state that was calculated, at 0 K. Heat that the spins carry is left out, and so is their scattering of phonons. That scattering would lower the lattice's part, above all where the spins are disordered. In our test at 300 K, MnF₂, MnO and MnTe, and NiO and Fe₂O₃ with a U, came out at 0.7 to 1.4 times their measured conductivities, but Cr₂O₃ at 3.4 times.", "An element's sites are numbered in the order in which the structure lists them.", "Wavevectors q are in the reciprocal axes of the conventional cell.", "The remaining notes are on the crystal's structure and ground state.", "In our tests on oxides, the gap in r²SCAN with a U missed measured ones by 0.5 eV on average, and was about as often too wide as too narrow.", "r²SCAN+U can choose the wrong magnetic order, or give one to a crystal that really has none."], "caution": "Some of these results are doubtful; see the notes after them.", "structure": {"cell": {"a": 5.823, "c": 14.363}, "sites": [["Ba", "1a", 0, 0, 0], ["Ba", "1a", 0, 0, 0.4993], ["Ba", "1b", "1/3", "2/3", 0.1521], ["Ba", "1b", "1/3", "2/3", 0.8541], ["Ba", "1c", "2/3", "1/3", 0.3392], ["Ba", "1c", "2/3", "1/3", 0.6631], ["Y", "1a", 0, 0, 0.2484], ["Y", "1a", 0, 0, 0.7503], ["Fe", "1b", "1/3", "2/3", 0.4088], ["Fe", "1b", "1/3", "2/3", 0.5896], ["Fe", "1c", "2/3", "1/3", 0.0915], ["Fe", "1c", "2/3", "1/3", 0.9061], ["O", "3d", 0.1799, 0.8201, 0.3427], ["O", "3d", 0.1803, 0.8197, 0.6552], ["O", "3d", 0.4757, 0.5243, 0.4979], ["O", "3d", 0.52, 0.48, 0.0117], ["O", "3d", 0.8195, 0.1805, 0.1662], ["O", "3d", 0.8279, 0.1721, 0.8368]], "relaxed_in": "r²SCAN+U (U = 2.5 eV on Fe)", "starting_structure": "a guess, made by putting other elements into another crystal's structure, and relaxing or resizing it with learned potentials"}, "values": {"conductivity_W_per_m_K": null}, "ground_state": {"method": "r²SCAN+U", "program": "dft", "energy_above_hull_meV_per_atom": 8, "magnetic_order": "ferrimagnetic", "kind_of_order_is_decided_in_this_method": false}, "notes_on_the_results": {"notes": ["The conductivity isn't settled, since the fitted force constants miss the cubic forces by 31.6%, where the limit is 25%. That is a failure of the fit, which in a magnet or a metal can come of the electrons changing their state as the atoms move.", "The solution itself came to 1.25 W/(m K), as a mean over directions. That and the figures below may be far off, and count as no values. The force constants were fitted to the forces in 46 randomly displaced supercells, with Born charges found by perturbation theory with PBEsol+U, on the crystal as relaxed in that, with a U of 3.5 eV on Fe.", "By direction, the solution came to 1.24 W/(m K) in the plane of a and b, and 1.27 along c.", "The heat capacity is 2.79 MJ/(m³ K). In displacements as large as classical thermal motion's, the cubic forces are 23% of the harmonic ones. The strongest bonds set that figure, which says little of a loosely held atom. Over all the modes, most of which carry little heat, the phonons' widths are on average 6.0% of their frequencies. Four-phonon collisions make 13% of the scattering of those that carry the heat.", "Half of the heat is carried by phonons below 54 cm⁻¹, and nine tenths below 220, in a spectrum that reaches 763. Half is carried by free paths of over 5.9 nm, in modes that hold 0.65% of the heat capacity. Half is carried by phonons that are faster than 2.3 km/s, and half by those that live longer than 2.7 ps. These medians follow whichever modes still carry the heat, so more scattering can raise them.", "By frequency, in steps of 50 cm⁻¹ from zero, the shares of the heat are 39, 30, 11, 9, 4, 1 and 3%, with 5% above 350. By branch, counted from the lowest at each wavevector, the first 6 carry 15, 20, 15, 5, 7 and 0%, and the other 84 together 37%.", "These are the 8 modes with the largest shares of the heat on this mesh of 147 wavevectors, each with its number of equivalent wavevectors, its frequency, speed and lifetime, and their joint share: branch 3 at q = (0, 0, 1/3), ×2, 42 cm⁻¹, 4.4 km/s, 10 ps, 7.5%; branch 1 at q = (1/7, 0, 0), ×6, 26 cm⁻¹, 2.8 km/s, 7.3 ps, 6.7%; branch 3 at q = (1/7, 0, 0), ×6, 52 cm⁻¹, 3.8 km/s, 3.7 ps, 6.6%; branch 2 at q = (1/7, 0, 0), ×6, 29 cm⁻¹, 3.0 km/s, 5.0 ps, 5.4%; branch 5 at q = (1/7, 0, 1/3), ×6, 63 cm⁻¹, 3.4 km/s, 2.7 ps, 3.1%; branch 2 at q = (0, 1/7, 1/3), ×6, 36 cm⁻¹, 2.8 km/s, 3.5 ps, 2.8%; branch 2 at q = (0, 0, 1/3), ×2, 23 cm⁻¹, 2.9 km/s, 8.6 ps, 2.7%; branch 1 at q = (0, 0, 1/3), ×2, 23 cm⁻¹, 2.9 km/s, 8.6 ps, 2.7%. The modes nearest Γ also stand for the longer waves that the mesh misses, so their shares, and those of the lowest frequencies, depend on the mesh.", "It would be 9% higher without four-phonon scattering, the same with one isotope of each element, and 1% lower by relaxation times, which treat every collision as resisting the flow. Tunnelling between modes gives 49% of it, or 0.62 W/(m K), which is left out of the shares of the heat above. Our own correction for the longest sound waves, which phono3py's mesh samples poorly, gives 9% of the conductivity. In grains of 100 nm, whose walls scatter every phonon, it is 1.18 W/(m K), or 94% as much. That includes 0.62 W/(m K) of tunnelling, which was calculated again with the walls' scattering added to the modes' widths. Of the heat in those grains, tunnelling aside, half is carried below 63 cm⁻¹ and nine tenths below 231, and the lowest three branches carry 45%. Tunnelling isn't calculated again for the mean values without four-phonon scattering and with one isotope of each element, but is held at 0.62 W/(m K).", "By the fitted force constants, the lowest optical mode at Γ is 53 cm⁻¹, moving the atoms mostly perpendicular to c, with 100% of its kinetic energy on O (82% on O6); and the lowest mode of the waves that double the cell, at A, is 33 cm⁻¹, moving the atoms mostly perpendicular to c, with 56% of its kinetic energy on Ba (18% on Ba3 and 14% on Ba1), 19% on O, 13% on Y (10% on Y1) and 13% on Fe. Under 40 cm⁻¹ the fit can be off by tens of cm⁻¹, and can hide a weak instability. A mode can be low because its atoms are heavy, so these shares needn't show which atom is held most loosely.", "At 600 K its phonons are strongly damped. Heat then also shifts their frequencies, which is left out, and can change the value by a third or more.", "A separate calculation of its harmonic spectrum, by frozen waves, found no imaginary mode at its own wavevectors.", "The remaining notes are on the crystal's structure and ground state.", "The crystal's relaxation began in space group P6_3/mmc with 30 atoms in the primitive cell, and didn't keep that symmetry.", "Another structure of this formula, one built by analogy with a form of Ba₃YRu₂O₉, in space group Cmc2_1, lies 6 meV per atom below the crystal.", "The magnetic order is undecided, since the states that were compared may fill their orbitals differently.", "Against the structure on which the magnetic orders were first compared, the lowest one's relaxation shifts atoms by up to 0.15 Å."]}, "run_times": {"this_property": ["Drawing of randomly displaced supercells: 3 s on 4 vCPUs (AMD EPYC).", "r²SCAN+U single point, 52 runs (spin-polarised): from 35 s (90 atoms, 2×2×2 k-mesh) to 5.1 min (150 atoms, 6 k-points) on 16 vCPUs (AMD EPYC), summing to 86 min.", "PBEsol+U single point, 6 runs (30 atoms, 36 k-points, spin-polarised): 27 to 63 s each on 4 vCPUs (AMD EPYC), summing to 5.1 min.", "PBEsol+U single point, 2 runs (30 atoms, spin-polarised): 27 s (144 k-points) and 33 s (192 k-points) on 16 vCPUs (AMD EPYC).", "PBEsol+U search for the lowest filling of the orbitals (30 atoms, 9 k-points, spin-polarised, light settings): 31 s on 4 vCPUs (AMD EPYC).", "PBEsol+U relaxation (30 atoms, 50 k-points, spin-polarised, 11 steps): 47 s on 16 vCPUs (AMD EPYC).", "PBEsol+U single point with band energies, 2 runs (30 atoms, 144 k-points, spin-polarised): 34 s (bands at 27 k-points) and 53 s (bands at 59 k-points) on 16 vCPUs (AMD EPYC).", "PBEsol+U DFPT permittivity and Born charges with their ground state (30 atoms, 144 k-points, further k-points of its own for the field's response, spin-polarised): 3.4 min on 16 vCPUs (AMD EPYC).", "phono3py and FourPhonon, phonon Boltzmann transport with three-phonon scattering and randomly sampled four-phonon processes, after a fit of force constants to given forces (30 atoms, 147 three-phonon q-points): 14 min on 16 vCPUs (AMD EPYC).", "Together these used 29 vCPU-hours."]}}